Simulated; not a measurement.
{"formula": "Mg3In2Bi", "space_group": "P4/mmm", "property": "optical response and colour of a metal", "method": {"name": "r²SCAN", "program": "dft", "known_error": "In our tests on 21 metals, its reflectance near 633 nm missed the measured one by 4 percentage points in the median, but by 19 to 28 in copper, TiN and AuAl₂, and in an earlier test by 38 in VN."}, "notes": ["The spectrum is that of independent particles, without local fields or spin–orbit coupling. The free electrons' damping isn't calculated, but taken as 0.1 eV. The transitions between bands are smeared by 0.1 eV, and their lifetimes, which would smooth peaks and dips, are left out.", "A reflectance is a flat surface's at normal incidence, and the colour is that of its mirror reflection in daylight. They and ε are means over polarisations. The film is free-standing and has that mean ε, and the sunlight is AM1.5G. The sphere is far smaller than the wavelength, and a value for a range is a mean over photon energy. The dip is the lowest clear local minimum from 390 to 750 nm, and its place is only rough.", "The lowest plasmon is taken as the first energy at which ε₁ rises through zero with an ε₂ under 2, or under 5 if that zero is sharp. The strongest peak of energy loss can lie far higher. Over 8 eV ε₁ often grazes zero, so the plasmon can be many eV wide, and another zero could have counted. Its energy hasn't been tested against measurement."], "values": {"unscreened_plasma_energy_of_free_electrons_eV": 8.31, "least_unscreened_plasma_energy_over_polarisations_eV": 6.65, "polarisation_of_plasmon_and_onset": "across c", "lowest_plasmon_eV": 11.8, "interband_onset_eV": null, "reflectance_percent": {"450 nm": 80, "550 nm": 77, "633 nm": 73, "650 nm": 74}, "permittivity_at_633_nm": {"ε1": -14, "ε2": 25}, "dip_in_reflectance": {"wavelength_nm": 610, "reflectance_percent": 72}, "interband_ε2": {"0.5 eV": 63, "0.75 eV": 57, "1 eV": 39, "1.25 eV": 17, "1.5 eV": 14, "2 eV": 26, "3 eV": 7.9, "5 eV": 2.8}, "plasmonic_quality_−ε1/ε2_at_633_nm": 0.57, "colour_CIELAB": {"L*": 90, "a*": -3, "b*": -3, "C*": 4}, "sunlight_absorbed_by_an_opaque_piece_percent": 18, "daylight_through_a_10_nm_film_percent": 13, "width_of_hyperbolic_range_eV": 0.0, "absorption_of_a_small_sphere_in_water_um2_per_um3": {"400 to 700 nm": 7.6, "700 to 1350 nm": 2.1}, "mean_interband_ε2_from_800_to_2500_nm": 37}, "structure": {"cell": {"a": 3.336, "c": 13.017}, "sites": [["Mg", "1a", 0, 0, 0], ["Mg", "2g", 0, 0, 0.3199], ["In", "2h", 0.5, 0.5, 0.1611], ["Bi", "1d", 0.5, 0.5, 0.5]], "relaxed_in": "r²SCAN", "starting_structure": "a calculated one from the Alexandria database"}, "ground_state": {"method": "r²SCAN", "program": "dft", "energy_above_hull_meV_per_atom": 110, "magnetic_order": "none"}, "notes_on_the_results": {"notes": ["The free electrons' plasma energy is 8.31 eV (9.0 across c and 6.6 along c). The plasmon is given for light polarised across c, where the crystal conducts best. With the transitions between bands, the lowest plasmon lies at 11.80 eV, where that polarisation's ε₁ rises through zero and ε₂, with the free electrons' part, is 0.18.", "Up to 8 eV, the mean ε₂ of the transitions between bands has local peaks of 27 at 2.1 eV and 3.9 at 4.4 eV. For light polarised across c, the ε₂ of the transitions between bands is already over 1 at 0.3 eV, the lowest energy that is looked at, so no onset is given. A clear window, in which it stays under 1 just above the plasmon, is looked for only where the plasmon lies under 5 eV.", "At 633 nm, depending on the polarisation, it reflects 75% across c and 69% along c, a contrast of 6 points.", "The absorption of a small sphere of it in water has no strong, clear peak between 0.5 and 5 eV, but rises to 109 μm² per μm³ by 5 eV. The sphere's plasmon needs ε₁ near −3.5 and a small ε₂.", "From 1.51 eV to 1.75 eV, ε₁ is negative for one polarisation and positive for another. But to count as hyperbolic it has to be larger in size than ε₂ in both, and no such range is 0.05 eV wide. Within that stretch it comes nearest at 1.60 eV, where ε is −37 + 11i across c and 5.6 + 29i along c."]}, "run_times": {"this_property": ["r²SCAN single point with independent-particle optics (6 atoms, 392 k-points, 78 bands, k·p interpolation between the k-points): 63 s on 4 vCPUs (AMD EPYC)."]}}